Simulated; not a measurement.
{"subject": "A step of wet etching: the Si–O bond of SiF₃–OSi(NH₂)₃, attacked in water by OH⁻, with 3 further water molecules", "context": "The cluster is a free molecule that stands for one site of silicon oxynitride, with no lattice to hold it. The etchant is met in TMAH, KOH and ammonia baths. Clusters and etchants are crossed systematically, so this needn't be a workable etch, and one step's rate isn't a film's etch rate.", "cluster_smiles": "N[Si](N)(N)[O:2][Si:1](F)(F)F", "etchant_smiles": "[OH-:3]", "numbered_atoms": "1 is the centre, 2 leaves it, and 3 or an atom like it attacks. Protons on N, O, S and halogens are free to move, so the names are of the starting forms.", "total_charge": -1, "method": {"search": "A learned potential (OrbMol-v2), with a correction for the solvent that we fitted to DFT, searched at random for the complexes, intermediates and saddles, with protons passing directly or by way of the other molecules. It kept only paths on which the named etchant breaks the named bond, though a water may bind the centre too, and which leave the cluster's other bonds whole. So an attack by another of the molecules, on another bond or on a capping group may be faster. Most of that search ran on a quicker network that we taught to copy the potential, which then refined the lowest. All structures are closed shells, so no path by way of radicals, or of the solid's own electrons and holes, was searched.", "structures_and_vibrations": "B3LYP-D4 in PySCF, in a C-PCM continuum of water with SMD's radii (but at least 2 Å for metals), then converged the lowest candidates, followed each saddle downhill to both its ends by relaxations in short steps, and gave the vibrations, by differences of its forces. Its basis is def2-SVP on H to F, and def2-TZVP on heavier atoms without the main groups' f functions, with diffuse functions on N, chalcogens and halogens. Every structure, vibration and energy here is from DFT or beyond. ", "energies": "Final energies are single points by PySCF, in the def2-TZVPD basis with density fitting, in SMD's continuum of water at 25 °C, with SMD18's radii for Br and I and at least 2 Å for each metal. Elements past Kr have def2's scalar-relativistic core potentials, and there is no other relativity, no spin–orbit coupling and no counterpoise correction. The second continuum is C-PCM, with 1.2 times the van der Waals radii (1.32 Å for H, and at least 2.4 Å for metals) and no surface tensions. The values in a vacuum are on the same structures. There most ions with two or more negative charges don't bind their last electrons, which only the basis holds in. CCSD(T) is a composite estimate of its basis limit in a vacuum, with ωB97M-V's solvation energy added: Hartree–Fock in quadruple zeta, MP2's correlation extrapolated from triple and quadruple zeta (both by PySCF), and Psi4's DLPNO-CCSD(T) less its local MP2 in triple zeta, with its normal cut-offs, but for a tight one on pairs and looser ones on triples. The bases are jun-cc-pV(n+d)Z for H, B to F and Al to Cl, cc-pwCVnZ for the d block, and aug-cc-pwCVnZ less its highest diffuse shell for the heavier p block, with core potentials from Cu on. The d block's outer cores and the heavier p block's d shells are correlated, and other cores are frozen. On 14 small reactions of ours, the local approximation was 0.014 eV (0.6% of their mean size) from canonical CCSD(T) on average, and at most 0.04 eV (3%), and bound every complex a little too weakly.", "charges_and_bond_orders": "Charges, Wiberg's bond orders (both in intrinsic atomic orbitals) and frontier levels are ωB97M-V's in SMD. Atoms are numbered by their lines in that point's own structure, and angles are in degrees.", "free_energies": "A free energy adds to each method's energy the zero-point and thermal terms of a rigid rotor and harmonic oscillator, with Grimme's free-rotor entropy for soft modes, at 1 mol/L. Each state is the lowest arrangement that was found for it, with no symmetry number or entropy of conformers, so values are for one bond. Changes of conformer and of hydrogen bonds, the moves of protons away from an intermediate's centre or within the reactants' and products' complexes, and a metal's uptake of water are all taken to be fast.", "barriers_and_rates": "The barrier is the largest rise in free energy along the path, from the separate reactants, their complex, or any intermediate that is reached before that rise's top. B3LYP-D4, with estimated thermal terms, judges which minima off the path are so reached. But where such a minimum seemed deep enough to raise the barrier, and its way in lay within about 30 kJ/mol of that top, ωB97M-V at 25 °C settles it for all methods. Every method's barrier is along the path that is lowest by ωB97M-V, which needn't be its own lowest. Rates are Eyring's, with no tunnelling or recrossing. The continuum is that of pure water at 25 °C at every temperature, which is a rough stand-in for a hot or concentrated bath, and its own entropy is counted in the energy. Bringing molecules together costs a gas's entropy here, so a barrier from the separate reactants probably grows too fast with temperature, by roughly 15 kJ/mol in 100 K, and these rates give no reliable activation energy."}, "known_errors": "These calculations missed their check against measurements, in every method. On 31 measured rates of molecules in water, ωB97M-V's barriers are 13 kJ/mol (17%) off on average, which is over a hundredfold in rate. It orders 49 of 53 clearly different pairs of molecules' rates rightly, but its differences are about as far off as the measured ones are large. Against 19 etch rates of Si, Ge and their compounds, each taken as one site's barrier, it's 27 kJ/mol (30%) off, and orders only 16 of 21 clear pairs rightly, so it doesn't predict selectivities. Its 22 activation energies are 30 kJ/mol (51%) too low on average. No molecule tested an oxidation, fluoride's attack on Si, or any bond of Si or Ge but Si–O, and nothing tested HfO₂, ZrO₂, a low-k film or any III–V compound but AlN. For Si–O bonds, ωB97M-V's barriers are 13 kJ/mol (19%) too high on average for four methylsiloxanes with H₃O⁺ and OH⁻, but 30 (30%) too low against six etch rates of silica. Water's own path also runs in such a bath, so a barrier above water's doesn't mean that this etchant slows the step. In our own tests, three new searches in place of the one, with an earlier and less thorough way of following them up, moved 102 barriers by 4 kJ/mol (6%) on average, 13 of them by over 10, and by at most 26. Converging and vibrating the structures again in a triple-zeta basis on every atom moved 21 smaller cases' barriers by 1.2 kJ/mol (1.4%) on average, and by at most 4. The forces leave out the grid's response. Adding it, on a finer grid, moved 34 structures' free energies by 0.3 kJ/mol on average (0.4% of a typical barrier), and by at most 3.", "separate_reactants": {"about": "The zero of every level is the cluster alone at 1 mol/L, and the etchant together with its waters at 1 mol/L, each in the continuum.", "cluster": {"centre": "Si6", "centre's_charge": 2.14, "centre's_neighbours": [{"atoms": "Si6–O5", "group": "O(Si), which leaves", "length_ang": 1.574, "bond_order": 0.83, "charge": -1.02, "hydrogen_bonds_accepted": 0}, {"atoms": "Si6–F7", "group": "F", "length_ang": 1.587, "bond_order": 0.66, "charge": -0.57, "hydrogen_bonds_accepted": 0, "angle_from_the_leaving_atom": 111}, {"atoms": "Si6–F8", "group": "F", "length_ang": 1.589, "bond_order": 0.65, "charge": -0.57, "hydrogen_bonds_accepted": 0, "angle_from_the_leaving_atom": 113}, {"atoms": "Si6–F9", "group": "F", "length_ang": 1.588, "bond_order": 0.66, "charge": -0.57, "hydrogen_bonds_accepted": 0, "angle_from_the_leaving_atom": 113}], "highest_filled_eV": -9.486, "lowest_empty_eV": 0.623}, "etchant_with_its_waters": {"molecules": "OH⁻ + 3 H₂O", "highest_filled_eV": -9.85}}, "mechanism": "associative: the centre takes a new group, and the bond breaks afterwards", "lowest_path_found": [{"point": "the reactants' complex", "molecules": "Si₂H₆N₃OF₃ + OH⁻ + 3 H₂O", "free_energy_at_25_C_kJ_per_mol": {"ωB97M-V": 34.8, "PBE0-D3(BJ)": 32.5, "r²SCAN-D4": 28.6, "LC-ωPBE-D3(BJ)": 39.1, "ωB97M-V in C-PCM": 39.9}, "energy_without_thermal_terms_by_ωB97M-V_kJ_per_mol": -35.6, "centre": "Si6", "centre's_charge": 2.12, "centre's_neighbours": [{"atoms": "Si6–O5", "group": "O(Si), which leaves", "length_ang": 1.568, "bond_order": 0.83, "charge": -1.02, "hydrogen_bonds_accepted": 0}, {"atoms": "Si6–F7", "group": "F", "length_ang": 1.585, "bond_order": 0.66, "charge": -0.57, "hydrogen_bonds_accepted": 0, "angle_from_the_leaving_atom": 115}, {"atoms": "Si6–F8", "group": "F", "length_ang": 1.591, "bond_order": 0.65, "charge": -0.57, "hydrogen_bonds_accepted": 0, "angle_from_the_leaving_atom": 111}, {"atoms": "Si6–F9", "group": "F", "length_ang": 1.589, "bond_order": 0.65, "charge": -0.57, "hydrogen_bonds_accepted": 0, "angle_from_the_leaving_atom": 113}]}, {"point": "held point 1", "what": "No lower saddle was found for this part, in which Si6–O10 forms. In its place this is the structure relaxed with Si6–O10 held apart, from which DFT falls to the bonded side when it's let go.", "force_left_on_that_bond_eV_per_ang": 0.01, "free_energy_at_25_C_kJ_per_mol": {"ωB97M-V": 39.1, "PBE0-D3(BJ)": 39.9, "r²SCAN-D4": 34.1, "LC-ωPBE-D3(BJ)": 44.4, "ωB97M-V in C-PCM": 41.4}, "energy_without_thermal_terms_by_ωB97M-V_kJ_per_mol": -28.3, "centre": "Si6", "centre's_charge": 2.12, "centre's_neighbours": [{"atoms": "Si6–O5", "group": "O(Si), which leaves", "length_ang": 1.577, "bond_order": 0.82, "charge": -1.02, "hydrogen_bonds_accepted": 0}, {"atoms": "Si6–F7", "group": "F", "length_ang": 1.586, "bond_order": 0.66, "charge": -0.57, "hydrogen_bonds_accepted": 0, "angle_from_the_leaving_atom": 112}, {"atoms": "Si6–F8", "group": "F", "length_ang": 1.587, "bond_order": 0.66, "charge": -0.57, "hydrogen_bonds_accepted": 0, "angle_from_the_leaving_atom": 114}, {"atoms": "Si6–F9", "group": "F", "length_ang": 1.594, "bond_order": 0.65, "charge": -0.57, "hydrogen_bonds_accepted": 0, "angle_from_the_leaving_atom": 112}, {"atoms": "Si6–O10", "group": "OH₂", "length_ang": 3.37, "bond_order": 0, "charge": -0.86, "hydrogen_bonds_accepted": 0, "angle_from_the_leaving_atom": 80}], "other_imaginary_modes_counted_as_real_per_cm": ["6i"]}, {"point": "intermediate 1", "what": "an adduct", "molecules": "Si₂H₈N₃O₂F₃ + OH⁻ + 2 H₂O", "free_energy_at_25_C_kJ_per_mol": {"ωB97M-V": 18.2, "PBE0-D3(BJ)": 12.6, "r²SCAN-D4": 4.5, "LC-ωPBE-D3(BJ)": 17.7, "ωB97M-V in C-PCM": 13.7}, "energy_without_thermal_terms_by_ωB97M-V_kJ_per_mol": -62.6, "centre": "Si6", "centre's_charge": 2.03, "centre's_neighbours": [{"atoms": "Si6–O5", "group": "O(Si), which leaves", "length_ang": 1.623, "bond_order": 0.72, "charge": -1.02, "hydrogen_bonds_accepted": 0}, {"atoms": "Si6–F7", "group": "F", "length_ang": 1.638, "bond_order": 0.59, "charge": -0.6, "hydrogen_bonds_accepted": 0, "angle_from_the_leaving_atom": 117}, {"atoms": "Si6–F8", "group": "F", "length_ang": 1.638, "bond_order": 0.59, "charge": -0.6, "hydrogen_bonds_accepted": 0, "angle_from_the_leaving_atom": 117}, {"atoms": "Si6–F9", "group": "F", "length_ang": 1.68, "bond_order": 0.54, "charge": -0.64, "hydrogen_bonds_accepted": 0, "angle_from_the_leaving_atom": 95}, {"atoms": "Si6–O10", "group": "OH₂", "length_ang": 1.829, "bond_order": 0.46, "charge": -0.75, "hydrogen_bonds_accepted": 0, "angle_from_the_leaving_atom": 96}]}, {"point": "saddle 1", "what": "Between the two ends of its descents, H22 moves from O10 to O11 and H23 moves from O11 to O12.", "unstable_mode_per_cm": "512i", "that_mode_mostly_changes": ["O11–H22", "O10–H22", "O12–H23"], "free_energy_at_25_C_kJ_per_mol": {"ωB97M-V": 15.4, "PBE0-D3(BJ)": 7.7, "r²SCAN-D4": -1.7, "LC-ωPBE-D3(BJ)": 12.8, "ωB97M-V in C-PCM": 10.3}, "energy_without_thermal_terms_by_ωB97M-V_kJ_per_mol": -59.4, "note": "By ωB97M-V, with the thermal terms, it lies under a neighbouring minimum, and so is no barrier from that side.", "centre": "Si6", "centre's_charge": 2.02, "centre's_neighbours": [{"atoms": "Si6–O5", "group": "O(Si), which leaves", "length_ang": 1.628, "bond_order": 0.71, "charge": -1.03, "hydrogen_bonds_accepted": 0}, {"atoms": "Si6–F7", "group": "F", "length_ang": 1.645, "bond_order": 0.58, "charge": -0.61, "hydrogen_bonds_accepted": 0, "angle_from_the_leaving_atom": 116}, {"atoms": "Si6–F8", "group": "F", "length_ang": 1.644, "bond_order": 0.58, "charge": -0.61, "hydrogen_bonds_accepted": 0, "angle_from_the_leaving_atom": 116}, {"atoms": "Si6–F9", "group": "F", "length_ang": 1.686, "bond_order": 0.54, "charge": -0.64, "hydrogen_bonds_accepted": 0, "angle_from_the_leaving_atom": 95}, {"atoms": "Si6–O10", "group": "OH₂", "length_ang": 1.799, "bond_order": 0.49, "charge": -0.78, "hydrogen_bonds_accepted": 0, "angle_from_the_leaving_atom": 97}], "other_changing_bonds": [{"atoms": "O10–H22", "length_ang": 1.127, "bond_order": 0.51}, {"atoms": "O11–H22", "length_ang": 1.314, "bond_order": 0.34}, {"atoms": "O11–H23", "length_ang": 1.086, "bond_order": 0.57}, {"atoms": "O12–H23", "length_ang": 1.4, "bond_order": 0.29}]}, {"point": "intermediate 2", "what": "an adduct", "molecules": "Si₂H₇N₃O₂F₃⁻ + 3 H₂O", "free_energy_at_25_C_kJ_per_mol": {"ωB97M-V": -69.8, "PBE0-D3(BJ)": -65.9, "r²SCAN-D4": -69.3, "LC-ωPBE-D3(BJ)": -66.9, "ωB97M-V in C-PCM": -69.8}, "energy_without_thermal_terms_by_ωB97M-V_kJ_per_mol": -161.1, "centre": "Si6", "centre's_charge": 1.99, "centre's_neighbours": [{"atoms": "Si6–O5", "group": "O(Si), which leaves", "length_ang": 1.644, "bond_order": 0.69, "charge": -1.02, "hydrogen_bonds_accepted": 0}, {"atoms": "Si6–F7", "group": "F", "length_ang": 1.698, "bond_order": 0.51, "charge": -0.65, "hydrogen_bonds_accepted": 0, "angle_from_the_leaving_atom": 93}, {"atoms": "Si6–F8", "group": "F", "length_ang": 1.641, "bond_order": 0.59, "charge": -0.6, "hydrogen_bonds_accepted": 0, "angle_from_the_leaving_atom": 116}, {"atoms": "Si6–F9", "group": "F", "length_ang": 1.739, "bond_order": 0.47, "charge": -0.64, "hydrogen_bonds_accepted": 1, "angle_from_the_leaving_atom": 90}, {"atoms": "Si6–O10", "group": "OH", "length_ang": 1.677, "bond_order": 0.69, "charge": -0.9, "hydrogen_bonds_accepted": 1, "angle_from_the_leaving_atom": 123}]}, {"point": "saddle 2", "what": "Between the two ends of its descents, Si6–O10 forms.", "unstable_mode_per_cm": "69i", "that_mode_mostly_changes": ["Si6–O10"], "free_energy_at_25_C_kJ_per_mol": {"ωB97M-V": -35.4, "PBE0-D3(BJ)": -26.5, "r²SCAN-D4": -32.3, "LC-ωPBE-D3(BJ)": -29.8, "ωB97M-V in C-PCM": -34.4}, "energy_without_thermal_terms_by_ωB97M-V_kJ_per_mol": -119.1, "note": "By ωB97M-V, with the thermal terms, it lies under a neighbouring minimum, and so is no barrier from that side.", "centre": "Si6", "centre's_charge": 1.98, "centre's_neighbours": [{"atoms": "Si6–O5", "group": "O(Si), which leaves", "length_ang": 1.692, "bond_order": 0.62, "charge": -1.03, "hydrogen_bonds_accepted": 0}, {"atoms": "Si6–F7", "group": "F", "length_ang": 1.682, "bond_order": 0.54, "charge": -0.62, "hydrogen_bonds_accepted": 0, "angle_from_the_leaving_atom": 91}, {"atoms": "Si6–F8", "group": "F", "length_ang": 1.645, "bond_order": 0.57, "charge": -0.62, "hydrogen_bonds_accepted": 0, "angle_from_the_leaving_atom": 99}, {"atoms": "Si6–F9", "group": "F", "length_ang": 1.703, "bond_order": 0.52, "charge": -0.64, "hydrogen_bonds_accepted": 0, "angle_from_the_leaving_atom": 165}, {"atoms": "Si6–O10", "group": "OH₂", "length_ang": 2.837, "bond_order": 0.07, "charge": -0.81, "hydrogen_bonds_accepted": 0, "angle_from_the_leaving_atom": 84}, {"atoms": "Si6–O13", "group": "OH", "length_ang": 1.71, "bond_order": 0.64, "charge": -0.89, "hydrogen_bonds_accepted": 1, "angle_from_the_leaving_atom": 89}]}, {"point": "intermediate 3", "what": "an adduct", "molecules": "Si₂H₉N₃O₃F₃⁻ + 2 H₂O", "free_energy_at_25_C_kJ_per_mol": {"ωB97M-V": -34.7, "PBE0-D3(BJ)": -24.9, "r²SCAN-D4": -33.9, "LC-ωPBE-D3(BJ)": -30.4, "ωB97M-V in C-PCM": -33.6}, "energy_without_thermal_terms_by_ωB97M-V_kJ_per_mol": -130.1, "centre": "Si6", "centre's_charge": 1.93, "centre's_neighbours": [{"atoms": "Si6–O5", "group": "O(Si), which leaves", "length_ang": 1.733, "bond_order": 0.57, "charge": -1.04, "hydrogen_bonds_accepted": 0}, {"atoms": "Si6–F7", "group": "F", "length_ang": 1.737, "bond_order": 0.46, "charge": -0.63, "hydrogen_bonds_accepted": 1, "angle_from_the_leaving_atom": 90}, {"atoms": "Si6–F8", "group": "F", "length_ang": 1.701, "bond_order": 0.5, "charge": -0.66, "hydrogen_bonds_accepted": 0, "angle_from_the_leaving_atom": 174}, {"atoms": "Si6–F9", "group": "F", "length_ang": 1.71, "bond_order": 0.49, "charge": -0.66, "hydrogen_bonds_accepted": 0, "angle_from_the_leaving_atom": 92}, {"atoms": "Si6–O10", "group": "OH₂", "length_ang": 1.976, "bond_order": 0.36, "charge": -0.71, "hydrogen_bonds_accepted": 0, "angle_from_the_leaving_atom": 90}, {"atoms": "Si6–O11", "group": "OH", "length_ang": 1.724, "bond_order": 0.62, "charge": -0.96, "hydrogen_bonds_accepted": 0, "angle_from_the_leaving_atom": 94}]}, {"point": "saddle 3", "what": "Between the two ends of its descents, H19 moves from O10 to N4.", "unstable_mode_per_cm": "793i", "that_mode_mostly_changes": ["N4–H19", "O10–H19"], "free_energy_at_25_C_kJ_per_mol": {"ωB97M-V": -41.4, "PBE0-D3(BJ)": -32.6, "r²SCAN-D4": -44.2, "LC-ωPBE-D3(BJ)": -42.9, "ωB97M-V in C-PCM": -39.2}, "energy_without_thermal_terms_by_ωB97M-V_kJ_per_mol": -118.4, "note": "By ωB97M-V, with the thermal terms, it lies under a neighbouring minimum, and so is no barrier from that side.", "centre": "Si6", "centre's_charge": 1.92, "centre's_neighbours": [{"atoms": "Si6–O5", "group": "O(Si), which leaves", "length_ang": 1.76, "bond_order": 0.53, "charge": -1.02, "hydrogen_bonds_accepted": 1}, {"atoms": "Si6–F7", "group": "F", "length_ang": 1.718, "bond_order": 0.5, "charge": -0.66, "hydrogen_bonds_accepted": 0, "angle_from_the_leaving_atom": 178}, {"atoms": "Si6–F8", "group": "F", "length_ang": 1.702, "bond_order": 0.51, "charge": -0.65, "hydrogen_bonds_accepted": 0, "angle_from_the_leaving_atom": 91}, {"atoms": "Si6–F9", "group": "F", "length_ang": 1.72, "bond_order": 0.49, "charge": -0.65, "hydrogen_bonds_accepted": 0, "angle_from_the_leaving_atom": 91}, {"atoms": "Si6–O10", "group": "OH₂", "length_ang": 1.9, "bond_order": 0.41, "charge": -0.78, "hydrogen_bonds_accepted": 0, "angle_from_the_leaving_atom": 91}, {"atoms": "Si6–O13", "group": "OH", "length_ang": 1.749, "bond_order": 0.57, "charge": -0.91, "hydrogen_bonds_accepted": 1, "angle_from_the_leaving_atom": 89}], "other_changing_bonds": [{"atoms": "N4–H19", "length_ang": 1.342, "bond_order": 0.38}, {"atoms": "O10–H19", "length_ang": 1.173, "bond_order": 0.46}]}, {"point": "intermediate 4", "what": "an adduct", "molecules": "Si₂H₉N₃O₃F₃⁻ + 2 H₂O", "free_energy_at_25_C_kJ_per_mol": {"ωB97M-V": -46.9, "PBE0-D3(BJ)": -33.4, "r²SCAN-D4": -43.4, "LC-ωPBE-D3(BJ)": -44.9, "ωB97M-V in C-PCM": -45.7}, "energy_without_thermal_terms_by_ωB97M-V_kJ_per_mol": -138.9, "centre": "Si6", "centre's_charge": 1.91, "centre's_neighbours": [{"atoms": "Si6–O5", "group": "O(Si), which leaves", "length_ang": 1.769, "bond_order": 0.52, "charge": -1.03, "hydrogen_bonds_accepted": 0}, {"atoms": "Si6–F7", "group": "F", "length_ang": 1.74, "bond_order": 0.48, "charge": -0.67, "hydrogen_bonds_accepted": 0, "angle_from_the_leaving_atom": 177}, {"atoms": "Si6–F8", "group": "F", "length_ang": 1.726, "bond_order": 0.49, "charge": -0.67, "hydrogen_bonds_accepted": 0, "angle_from_the_leaving_atom": 89}, {"atoms": "Si6–F9", "group": "F", "length_ang": 1.732, "bond_order": 0.48, "charge": -0.66, "hydrogen_bonds_accepted": 0, "angle_from_the_leaving_atom": 91}, {"atoms": "Si6–O10", "group": "OH", "length_ang": 1.8, "bond_order": 0.51, "charge": -0.89, "hydrogen_bonds_accepted": 2, "angle_from_the_leaving_atom": 93}, {"atoms": "Si6–O13", "group": "OH", "length_ang": 1.769, "bond_order": 0.54, "charge": -0.9, "hydrogen_bonds_accepted": 1, "angle_from_the_leaving_atom": 89}]}, {"point": "saddle 4", "what": "Between the two ends of its descents, Si6–O5 breaks.", "unstable_mode_per_cm": "107i", "that_mode_mostly_changes": ["O5–Si6"], "free_energy_at_25_C_kJ_per_mol": {"ωB97M-V": -15.5, "PBE0-D3(BJ)": -3.1, "r²SCAN-D4": -15.8, "LC-ωPBE-D3(BJ)": -10.9, "ωB97M-V in C-PCM": -8.2}, "energy_without_thermal_terms_by_ωB97M-V_kJ_per_mol": -103.3, "centre": "Si6", "centre's_charge": 1.95, "centre's_neighbours": [{"atoms": "Si6–O5", "group": "O(Si), which leaves", "length_ang": 2.564, "bond_order": 0.13, "charge": -1.02, "hydrogen_bonds_accepted": 2}, {"atoms": "Si6–F7", "group": "F", "length_ang": 1.707, "bond_order": 0.5, "charge": -0.64, "hydrogen_bonds_accepted": 0, "angle_from_the_leaving_atom": 82}, {"atoms": "Si6–F8", "group": "F", "length_ang": 1.702, "bond_order": 0.49, "charge": -0.64, "hydrogen_bonds_accepted": 0, "angle_from_the_leaving_atom": 88}, {"atoms": "Si6–F9", "group": "F", "length_ang": 1.66, "bond_order": 0.55, "charge": -0.63, "hydrogen_bonds_accepted": 0, "angle_from_the_leaving_atom": 177}, {"atoms": "Si6–O10", "group": "OH", "length_ang": 1.694, "bond_order": 0.68, "charge": -0.94, "hydrogen_bonds_accepted": 0, "angle_from_the_leaving_atom": 80}, {"atoms": "Si6–O13", "group": "OH", "length_ang": 1.719, "bond_order": 0.63, "charge": -0.9, "hydrogen_bonds_accepted": 1, "angle_from_the_leaving_atom": 80}]}, {"point": "the products' complex", "molecules": "SiH₂O₂F₃⁻ + SiH₇N₃O + 2 H₂O", "free_energy_at_25_C_kJ_per_mol": {"ωB97M-V": -59.5, "PBE0-D3(BJ)": -57.4, "r²SCAN-D4": -61.9, "LC-ωPBE-D3(BJ)": -55.6, "ωB97M-V in C-PCM": -60.7}, "energy_without_thermal_terms_by_ωB97M-V_kJ_per_mol": -152.8, "centre": "Si6", "centre's_charge": 1.99, "centre's_neighbours": [{"atoms": "Si6–O5", "group": "OH(Si), which leaves", "length_ang": 4.718, "bond_order": 0, "charge": -0.94, "hydrogen_bonds_accepted": 0}, {"atoms": "Si6–F7", "group": "F", "length_ang": 1.648, "bond_order": 0.58, "charge": -0.61, "hydrogen_bonds_accepted": 0}, {"atoms": "Si6–F8", "group": "F", "length_ang": 1.714, "bond_order": 0.49, "charge": -0.66, "hydrogen_bonds_accepted": 0}, {"atoms": "Si6–F9", "group": "F", "length_ang": 1.704, "bond_order": 0.5, "charge": -0.66, "hydrogen_bonds_accepted": 0}, {"atoms": "Si6–O11", "group": "OH", "length_ang": 1.685, "bond_order": 0.67, "charge": -0.9, "hydrogen_bonds_accepted": 1}, {"atoms": "Si6–O13", "group": "OH", "length_ang": 1.66, "bond_order": 0.72, "charge": -0.92, "hydrogen_bonds_accepted": 1}]}], "barrier": {"at_25_C_kJ_per_mol": {"ωB97M-V": 54.2, "PBE0-D3(BJ)": 62.8, "r²SCAN-D4": 53.5, "LC-ωPBE-D3(BJ)": 56.0, "ωB97M-V in C-PCM": 61.7}, "range_over_the_methods_kJ_per_mol": 9.3, "that_range_as_percent_of_ωB97M-V's_barrier": 17, "by_ωB97M-V_it_runs": "from intermediate 2 to saddle 4", "its_parts_by_ωB97M-V_kJ_per_mol": {"energy_in_a_vacuum": 124.7, "the_continuum": -66.9, "zero_point_energy": -3.2, "thermal_enthalpy": 0.4, "minus_T_times_entropy": -0.7}, "the_same_rise_by_the_structures'_B3LYP-D4_kJ_per_mol": 61.8}, "rates": [{"celsius": 25, "barrier_by_ωB97M-V_kJ_per_mol": 54.2, "log10_of_the_rate_per_second_with_1_mol_per_L_of_etchant": {"ωB97M-V": 3.3, "PBE0-D3(BJ)": 1.8, "r²SCAN-D4": 3.4, "LC-ωPBE-D3(BJ)": 3.0, "ωB97M-V in C-PCM": 2.0}}, {"celsius": 80, "barrier_by_ωB97M-V_kJ_per_mol": 54.1, "log10_of_the_rate_per_second_with_1_mol_per_L_of_etchant": {"ωB97M-V": 4.9, "PBE0-D3(BJ)": 3.6, "r²SCAN-D4": 5.0, "LC-ωPBE-D3(BJ)": 4.6, "ωB97M-V in C-PCM": 3.8}}], "another_path": {"mechanism": "associative: the centre takes a new group, and the bond breaks afterwards", "points": ["the reactants' complex", {"point": "saddle 5", "what": "Between the two ends of its descents, Si6–O11 forms and H22 moves from O11 to O13.", "unstable_mode_per_cm": "66i", "that_mode_mostly_changes": ["Si6–O11"], "free_energy_at_25_C_kJ_per_mol": {"ωB97M-V": 39.5, "PBE0-D3(BJ)": 39.6, "r²SCAN-D4": 34.2, "LC-ωPBE-D3(BJ)": 46.3, "ωB97M-V in C-PCM": 41.8}, "energy_without_thermal_terms_by_ωB97M-V_kJ_per_mol": -35.5, "centre": "Si6", "centre's_charge": 2.11, "centre's_neighbours": [{"atoms": "Si6–O5", "group": "O(Si), which leaves", "length_ang": 1.574, "bond_order": 0.82, "charge": -1.01, "hydrogen_bonds_accepted": 0}, {"atoms": "Si6–F7", "group": "F", "length_ang": 1.588, "bond_order": 0.65, "charge": -0.56, "hydrogen_bonds_accepted": 0, "angle_from_the_leaving_atom": 117}, {"atoms": "Si6–F8", "group": "F", "length_ang": 1.602, "bond_order": 0.63, "charge": -0.58, "hydrogen_bonds_accepted": 0, "angle_from_the_leaving_atom": 107}, {"atoms": "Si6–F9", "group": "F", "length_ang": 1.589, "bond_order": 0.65, "charge": -0.57, "hydrogen_bonds_accepted": 0, "angle_from_the_leaving_atom": 116}, {"atoms": "Si6–O11", "group": "OH₂", "length_ang": 2.842, "bond_order": 0.08, "charge": -0.86, "hydrogen_bonds_accepted": 0, "angle_from_the_leaving_atom": 79}], "other_imaginary_modes_counted_as_real_per_cm": ["12i"]}, "intermediate 2", "saddle 2", "intermediate 3", "saddle 3", "intermediate 4", "saddle 4", "the products' complex"], "barrier_at_25_C_kJ_per_mol": {"ωB97M-V": 54.2, "PBE0-D3(BJ)": 62.8, "r²SCAN-D4": 53.5, "LC-ωPBE-D3(BJ)": 56.0, "ωB97M-V in C-PCM": 61.7}}, "net_reaction": {"about": "That bond's reaction with the neutral reagent, between separate molecules in the continuum with no explicit water, each at 1 mol/L but for water, which is pure. Against eight measured equilibria, ωB97M-V's net reactions are 28 kJ/mol (109%) too favourable for the four in which HF replaces a borate's OH, and 6 (47%) off on average for the rest.", "smiles": "N[Si](N)(N)O[Si](F)(F)F + O >> N[Si](N)(N)O + O[Si](F)(F)F", "free_energy_at_25_C_kJ_per_mol": {"ωB97M-V": 10.0, "PBE0-D3(BJ)": 10.7, "r²SCAN-D4": 9.5, "LC-ωPBE-D3(BJ)": 12.5, "CCSD(T)": 10.5, "ωB97M-V in C-PCM": 10.2}, "energy_without_thermal_terms_by_ωB97M-V_kJ_per_mol": 27.2}, "other_saddles_or_held_points": {"about": "These are the structures' own B3LYP-D4 energies, with no thermal terms, above the reactants' complex. None is on the paths above.", "list": [{"between": ["intermediate 2", "an adduct"], "is_a_saddle": true, "energy_kJ_per_mol": -66.2, "changing_bonds_ang": ["O–H 1.30", "O–H 1.14"]}, {"between": ["the products' complex", "an adduct"], "is_a_saddle": true, "energy_kJ_per_mol": -51.6, "changing_bonds_ang": ["O–Si 2.38"]}, {"between": ["the products' complex", "an adduct"], "is_a_saddle": true, "energy_kJ_per_mol": -40.6, "changing_bonds_ang": ["O–Si 2.46"]}, {"between": ["intermediate 3", "an adduct"], "is_a_saddle": true, "energy_kJ_per_mol": -33.3, "changing_bonds_ang": ["O–H 1.29", "O–H 1.14", "O–H 1.10", "O–H 1.37"]}]}, "starts_in_the_search": 8468, "series": ["SiF₃ bound to another Si through O, in which what changes is the group that leaves", "SiF₃–OSi(NH₂)₃ with each etchant"], "structures_ang": {"the separate cluster": ["N -1.439 -0.045 1.647", "Si -0.482 -0.443 0.292", "N -1.521 -1.065 -0.890", "N 0.865 -1.498 0.346", "O 0.237 1.044 -0.050", "Si 1.352 1.809 -0.855", "F 0.982 3.342 -1.035", "F 1.585 1.226 -2.314", "F 2.766 1.776 -0.133", "H -2.011 -0.763 2.087", "H -1.089 0.612 2.341", "H -1.176 -1.535 -1.723", "H -2.473 -0.728 -1.004", "H 0.706 -2.501 0.424", "H 1.698 -1.232 0.868"], "the reactants' complex": ["N 0.290 -0.908 3.110", "Si 0.024 -0.936 1.433", "N -1.078 0.303 1.045", "N -0.389 -2.496 0.834", "O 1.416 -0.585 0.570", "Si 2.330 -0.282 -0.667", "F 1.692 0.696 -1.739", "F 3.684 0.415 -0.207", "F 2.773 -1.593 -1.448", "O 0.388 2.780 0.702", "O -0.528 -1.726 -2.014", "O -0.703 3.011 -1.849", "O -1.663 0.644 -1.801", "H 0.695 -1.712 3.583", "H 0.524 -0.041 3.591", "H -1.873 0.438 1.669", "H -1.372 0.412 0.055", "H -1.265 -2.906 1.157", "H 0.336 -3.215 0.831", "H -0.081 1.948 0.947", "H -0.539 -2.077 -1.098", "H -0.983 -0.825 -1.947", "H -0.062 3.037 -2.574", "H -1.104 2.053 -1.870", "H -2.585 0.630 -2.094", "H 0.074 2.939 -0.220"], "held point 1": ["N -2.186 -2.225 1.196", "Si -0.779 -1.345 0.844", "N -0.682 -0.071 1.965", "N 0.455 -2.512 0.599", "O -0.772 -0.532 -0.640", "Si -0.857 -0.824 -2.188", "F -1.565 0.352 -2.982", "F 0.549 -1.091 -2.874", "F -1.722 -2.125 -2.504", "O 1.059 1.948 -2.241", "O 2.677 0.743 -0.307", "O 1.267 2.050 1.388", "O -0.546 2.965 -0.187", "H -2.379 -3.126 0.766", "H -3.034 -1.771 1.527", "H -0.783 -0.297 2.952", "H -0.004 0.693 1.832", "H 1.334 -2.227 0.171", "H 0.629 -3.205 1.324", "H -1.310 2.387 -0.046", "H 2.498 -0.194 -0.142", "H 1.676 1.457 -1.651", "H 2.149 1.256 0.418", "H 1.745 2.717 1.901", "H 0.419 2.342 -1.606", "H 0.163 2.635 0.484"], "intermediate 1": ["N -0.707 -0.039 1.795", "Si -0.759 -1.297 0.653", "N 0.855 -1.944 0.631", "N -2.093 -2.283 1.081", "O -1.049 -0.919 -0.923", "Si -0.669 -0.270 -2.360", "F -1.582 0.990 -2.870", "F 0.658 -0.862 -3.117", "F -1.631 -1.309 -3.264", "O 0.458 1.012 -1.703", "O 2.372 0.326 -0.152", "O 1.465 2.102 1.497", "O -0.266 2.887 -0.138", "H -1.575 0.388 2.110", "H 0.062 0.635 1.813", "H 1.209 -2.301 1.519", "H 1.056 -2.632 -0.095", "H -2.467 -2.943 0.403", "H -2.151 -2.667 2.022", "H -1.130 2.730 0.271", "H 1.967 -0.516 0.184", "H 1.284 0.697 -1.171", "H 2.107 1.033 0.542", "H 2.069 2.793 1.803", "H 0.061 1.771 -1.128", "H 0.455 2.618 0.597"], "saddle 1": ["N -0.729 -0.040 1.780", "Si -0.768 -1.305 0.644", "N 0.855 -1.934 0.635", "N -2.091 -2.304 1.079", "O -1.061 -0.942 -0.933", "Si -0.647 -0.266 -2.355", "F -1.590 0.983 -2.859", "F 0.688 -0.885 -3.087", "F -1.594 -1.301 -3.292", "O 0.460 0.988 -1.695", "O 2.272 0.373 -0.188", "O 1.537 2.056 1.479", "O -0.292 2.945 -0.107", "H -1.599 0.391 2.084", "H 0.042 0.628 1.806", "H 1.209 -2.277 1.528", "H 1.066 -2.628 -0.083", "H -2.457 -2.973 0.405", "H -2.144 -2.683 2.022", "H -1.142 2.791 0.332", "H 1.925 -0.488 0.167", "H 1.338 0.674 -1.062", "H 2.028 1.108 0.574", "H 2.225 2.689 1.724", "H 0.044 1.740 -1.171", "H 0.424 2.660 0.576"], "intermediate 2": ["N 1.491 1.427 -0.465", "Si 1.510 -0.046 0.455", "N 1.529 -1.314 -0.712", "N 2.763 -0.370 1.575", "O 0.142 -0.038 1.343", "Si -1.293 0.675 1.710", "F -0.623 2.235 1.750", "F -1.658 0.800 3.305", "F -2.080 -0.876 1.712", "O -2.373 1.208 0.541", "O -1.785 -0.990 -2.684", "O -1.085 -2.470 -0.379", "O -0.960 1.570 -1.888", "H 2.281 1.580 -1.093", "H 1.334 2.279 0.075", "H 1.452 -1.079 -1.701", "H 2.178 -2.089 -0.583", "H 3.725 -0.449 1.248", "H 2.734 0.065 2.495", "H -0.052 1.508 -1.487", "H -1.601 -1.531 -1.884", "H -0.157 -2.132 -0.452", "H -1.464 -0.091 -2.443", "H -1.454 -1.984 0.385", "H -3.012 0.530 0.275", "H -1.542 1.583 -1.099"], "saddle 2": ["N 1.353 0.274 -2.200", "Si -0.121 -0.176 -1.403", "N -1.107 -1.174 -2.388", "N -0.964 1.278 -0.952", "O 0.301 -0.964 -0.051", "Si -0.337 -1.826 1.258", "F -1.690 -2.240 0.349", "F 0.541 -3.210 1.117", "F -1.241 -2.338 2.607", "O -2.085 0.398 1.475", "O 1.149 1.749 1.870", "O 2.866 1.827 -0.338", "O 0.585 -0.850 2.317", "H 1.960 -0.494 -2.493", "H 1.254 0.918 -2.986", "H -1.878 -1.673 -1.948", "H -1.355 -0.872 -3.328", "H -1.654 1.633 -1.614", "H -0.405 2.061 -0.610", "H -2.925 -0.036 1.270", "H 0.938 0.793 2.039", "H 1.554 2.065 2.692", "H 2.294 1.817 0.462", "H -1.776 0.765 0.603", "H 0.376 -1.007 3.248", "H 2.365 1.282 -0.997"], "intermediate 3": ["N -0.145 -0.122 -3.098", "Si -0.397 -0.393 -1.422", "N -1.671 0.668 -0.888", "N -0.903 -1.973 -0.888", "O 0.995 -0.088 -0.665", "Si 1.774 1.088 0.341", "F 1.775 -0.045 1.658", "F 2.402 2.241 1.423", "F 1.500 2.324 -0.807", "O 0.011 1.655 1.030", "O 3.363 0.692 -0.197", "O -0.246 -1.858 1.873", "O -1.089 0.388 3.164", "H 0.777 -0.303 -3.490", "H -0.869 -0.373 -3.769", "H -2.006 1.374 -1.543", "H -2.464 0.262 -0.393", "H -1.844 -2.262 -1.160", "H -0.264 -2.739 -1.109", "H -2.044 0.551 3.135", "H -0.706 1.426 0.359", "H 3.331 0.018 -0.888", "H -0.960 -0.503 2.749", "H 0.568 -1.321 1.768", "H -0.589 -1.935 0.943", "H -0.299 1.229 1.874"], "saddle 3": ["N 2.326 0.793 1.394", "Si 1.328 0.594 0.031", "N 2.313 0.507 -1.356", "N 0.196 1.957 -0.186", "O 0.309 -0.644 0.286", "Si -1.093 -0.917 1.314", "F -2.472 -1.124 2.317", "F -0.787 -2.590 1.359", "F -0.139 -0.686 2.727", "O -1.451 0.948 1.395", "O 0.448 -2.466 -1.761", "O -1.497 0.398 -2.335", "O -2.089 -1.012 -0.121", "H 1.954 0.569 2.314", "H 3.052 1.503 1.434", "H 1.905 0.632 -2.280", "H 3.078 -0.165 -1.391", "H 0.570 2.893 -0.020", "H -0.738 1.557 0.691", "H -1.714 -0.116 -1.510", "H -1.328 1.291 2.293", "H -0.426 -2.875 -1.828", "H -0.797 -0.121 -2.759", "H 0.362 -1.827 -1.011", "H -3.030 -1.047 0.096", "H -0.280 1.949 -1.095"], "intermediate 4": ["N -0.015 -0.971 -1.327", "Si 1.529 -0.073 -0.860", "N 2.699 -1.303 -0.926", "N 1.907 1.107 -2.014", "O 1.132 0.563 0.548", "Si -0.160 1.576 1.208", "F -1.384 2.579 1.930", "F 0.914 2.086 2.460", "F 0.360 2.930 0.260", "O -1.305 1.154 -0.116", "O -3.258 -0.701 0.177", "O -0.903 -2.207 1.092", "O -0.712 0.193 2.164", "H -0.044 -1.356 -2.275", "H -0.243 -1.717 -0.642", "H 2.544 -2.197 -0.462", "H 3.688 -1.060 -0.920", "H 2.214 0.885 -2.957", "H 1.515 2.042 -1.938", "H -1.509 1.929 -0.656", "H -0.767 -0.262 -1.199", "H -2.595 0.034 0.090", "H -0.562 -2.869 1.709", "H -2.712 -1.441 0.499", "H -1.547 0.397 2.606", "H -0.786 -1.315 1.547"], "saddle 4": ["N 0.973 -2.163 -1.760", "Si 0.026 -1.376 -0.586", "N -1.519 -2.109 -0.622", "N 0.626 -1.847 1.129", "O 0.211 0.198 -0.561", "Si -1.025 1.359 1.362", "F -0.037 2.668 0.888", "F -1.812 -0.120 1.660", "F -1.800 2.177 2.581", "O -2.099 1.654 0.085", "O 2.522 1.436 -0.175", "O -0.537 1.918 -2.379", "O 0.300 0.696 2.234", "H 0.931 -3.168 -1.907", "H 1.860 -1.773 -2.070", "H -2.216 -1.757 0.032", "H -1.942 -2.292 -1.530", "H 0.103 -2.615 1.562", "H 1.614 -2.121 1.130", "H -1.675 2.037 -0.701", "H 2.212 2.256 0.238", "H 1.673 0.926 -0.320", "H 0.161 2.589 -2.404", "H -0.202 1.219 -1.736", "H 1.113 1.206 2.120", "H 0.540 -0.996 1.732"], "the products' complex": ["N -1.216 1.367 -0.299", "Si 0.379 1.935 -0.707", "N 0.547 3.402 -1.582", "N 1.160 2.072 0.831", "O 1.063 0.828 -1.705", "Si -1.597 -2.425 0.439", "F -3.158 -2.952 0.511", "F -1.285 -3.273 1.895", "F -1.954 -1.656 -1.039", "O 1.516 -0.615 1.762", "O -0.453 -3.356 -0.373", "O 1.745 -1.630 -0.815", "O -1.197 -0.996 1.184", "H -1.775 1.997 0.280", "H -1.790 1.092 -1.098", "H 0.318 3.418 -2.575", "H 0.251 4.271 -1.142", "H 2.005 2.643 0.876", "H 0.567 2.303 1.629", "H 1.520 0.332 1.470", "H 0.560 -0.842 1.720", "H 1.002 -2.271 -0.805", "H 1.236 -0.099 -1.392", "H -0.038 -4.023 0.194", "H -1.224 -0.176 0.611", "H 1.815 -1.346 0.129"], "saddle 5": ["N 0.160 -0.576 3.119", "Si -0.042 -0.776 1.444", "N -1.393 0.143 0.955", "N -0.074 -2.430 0.965", "O 1.245 -0.153 0.577", "Si 2.286 -0.069 -0.601", "F 1.849 0.743 -1.894", "F 3.533 0.785 -0.071", "F 2.956 -1.445 -1.030", "O -0.564 2.905 0.698", "O 0.222 -1.583 -1.834", "O -0.592 2.617 -2.069", "O -1.615 0.277 -1.953", "H 0.712 -1.242 3.655", "H 0.196 0.352 3.538", "H -2.241 0.071 1.516", "H -1.623 0.161 -0.054", "H -0.882 -2.984 1.249", "H 0.772 -2.986 1.096", "H -0.852 1.987 0.916", "H 0.016 -2.061 -1.003", "H -0.516 -0.890 -1.919", "H 0.322 2.468 -2.352", "H -1.019 1.672 -2.063", "H -2.320 0.124 -2.597", "H -0.537 2.890 -0.289"]}, "run_times": ["search by a learned potential (OrbMol-v2) plus a model of solvation (26 atoms): 737 s on 32 vCPUs (AMD EPYC).", "convergence of saddles, with the descents to their ends, by B3LYP-D4 in C-PCM water, in PySCF, 10 runs (26 atoms): 266 to 893 s each on 8 vCPUs (AMD EPYC, Intel Xeon).", "relaxation of the lowest candidates by B3LYP-D4 in C-PCM water, in PySCF, 7 runs (15 to 26 atoms): 154 to 574 s each on 8 vCPUs (AMD EPYC, Intel Xeon).", "vibrations by B3LYP-D4 in C-PCM water, in PySCF, 13 runs (15 to 26 atoms): 196 to 1,613 s each on 16 vCPUs (AMD EPYC, Intel Xeon).", "def2-TZVPD single points in PySCF, in four functionals in SMD water, and in ωB97M-V also in C-PCM and a vacuum, 15 runs (26 atoms): 428 to 703 s each on 8 vCPUs (AMD EPYC, Intel Xeon).", "search by a learned potential (OrbMol-v2) plus a model of solvation, 3 runs (11 to 15 atoms): 99 to 298 s each on 16 vCPUs (AMD EPYC).", "relaxation of the lowest candidates by B3LYP-D4 in C-PCM water, in PySCF, 4 runs (3 to 12 atoms): 16 to 146 s each on 4 vCPUs (AMD EPYC).", "vibrations by B3LYP-D4 in C-PCM water, in PySCF, 4 runs (3 to 12 atoms): 7 to 191 s each on 4 vCPUs (AMD EPYC).", "search by a learned potential (OrbMol-v2) plus a model of solvation, 2 runs (3 to 6 atoms): 10 to 93 s each on 4 vCPUs (AMD EPYC).", "def2-TZVPD single points in PySCF, in four functionals in SMD water, and in ωB97M-V also in C-PCM and a vacuum, 5 runs (3 to 15 atoms): 18 to 232 s each on 4 vCPUs (AMD EPYC, Intel Xeon)."]}